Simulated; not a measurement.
{"formula": "ZnTiTeO6", "space_group": "P-31c", "property": "Seebeck coefficient against doping and temperature", "of": {"carriers": "electrons"}, "method": {"name": "Boltzmann equation at a constant relaxation time, on HSE06's bands with spin–orbit coupling, as our own script fitted them to its levels and r²SCAN's", "program": "The DFT code and BoltzTraP2 26.3.1", "known_error": "In our only tests with gaps over 1 eV in r²SCAN, on three oxides and TiCoSb, whose gaps reach 2.2 eV, it fell short of all 14 measured coefficients, typically by a third. Our checks add no k-points between the lines that a note describes, so a value can occasionally be off by several times what they show, above all where many bands cross near an edge, as in a supercell."}, "notes": ["Each mass is that of one parabolic band with as many electrons and the same conductivity or Seebeck coefficient.", "While one sign of carrier conducts, the coefficient depends on how the relaxation time changes with energy, and not on its length. The second set of values has scattering in proportion to the density of states, which in doped crystals missed measurements by more, nearly always falling short, and sometimes had the wrong sign.", "The highest power factor is sought among the dopings of 10¹⁷ to 10²¹ per cm³ that give the coefficient the carriers' own sign, and leave the Fermi level within 0.5 eV of the gap.", "Doping only moves the Fermi level in the static crystal's bands, which is crude at 10²¹ per cm³. Phonon drag and polarons are left out, and whether the crystal can be so doped or so heated isn't calculated.", "The remaining notes are on the crystal's structure and ground state.", "The gap in r²SCAN is typically 20 to 30% too narrow, by our tests."], "caution": "Some of these results are doubtful; see the notes after them.", "values": {"net_doping_per_cm3": [1e+18, 1e+19, 1e+20, 1e+21], "seebeck_coefficient_microvolt_per_K": {"300 K": [-553, -358, -181, -43], "600 K": [-653, -455, -261, -93], "900 K": [-710, -512, -316, -135]}, "seebeck_coefficient_with_scattering_by_density_of_states_microvolt_per_K": {"300 K": [-476, -281, -114, -24], "600 K": [-587, -390, -203, -48], "900 K": [-651, -453, -259, -81]}, "seebeck_coefficient_by_axis_microvolt_per_K": {"a": {"300 K": [-556, -361, -184, -43], "600 K": [-656, -458, -264, -94], "900 K": [-712, -514, -317, -136]}, "c": {"300 K": [-510, -313, -128, null], "600 K": [-591, -393, -200, -57], "900 K": [-660, -462, -268, -109]}}, "conductivity_over_relaxation_time_1e18_per_ohm_m_s": {"300 K": [0.027, 0.27, 2.6, 21], "600 K": [0.024, 0.23, 2.3, 18], "900 K": [0.017, 0.17, 1.7, 13]}, "conductivity_over_relaxation_time_by_axis_1e18_per_ohm_m_s": {"a": {"300 K": [0.038, 0.38, 3.7, 32], "600 K": [0.034, 0.34, 3.3, 26], "900 K": [0.025, 0.25, 2.4, 19]}, "c": {"300 K": [0.0053, 0.052, 0.43, null], "600 K": [0.003, 0.029, 0.26, 1.1], "900 K": [0.0017, 0.017, 0.15, 0.88]}}, "fermi_level_above_the_conduction_band_bottom_eV": {"300 K": [-0.09, -0.03, 0.04, 0.2], "600 K": [-0.26, -0.14, -0.01, 0.17], "900 K": [-0.46, -0.28, -0.1, 0.12]}, "conductivity_mass_in_electron_masses": {"300 K": [1.0, 1.0, 1.1, 1.3], "600 K": [1.2, 1.2, 1.2, 1.6], "900 K": [1.6, 1.6, 1.7, 2.2]}, "seebeck_mass_in_electron_masses": {"300 K": [1.6, 1.6, 1.8, 1.4], "600 K": [1.7, 1.7, 1.7, 1.6], "900 K": [1.8, 1.8, 1.8, 1.8]}, "highest_power_factor_over_relaxation_time_1e10_W_per_m_K2_s": {"300 K": 9.6, "600 K": 20, "900 K": 26}, "doping_at_that_power_factor_per_cm3": {"300 K": 2e+20, "600 K": 3e+20, "900 K": 5e+20}, "seebeck_coefficient_at_that_power_factor_microvolt_per_K": {"300 K": -132, "600 K": -165, "900 K": -180}, "gap_of_these_bands_eV": 4.12}, "structure": {"cell": {"a": 5.08, "c": 8.959}, "sites": [["Zn", "2b", 0, 0, 0], ["Ti", "2c", "1/3", "2/3", 0.25], ["Te", "2d", "2/3", "1/3", 0.25], ["O", "12i", 0.0056, 0.3578, 0.6334]], "relaxed_in": "r²SCAN", "starting_structure": "a calculated one from the Alexandria database"}, "ground_state": {"method": "r²SCAN", "program": "dft", "energy_above_hull_meV_per_atom": 44, "magnetic_order": "none"}, "notes_on_the_results": {"notes": ["The bands are r²SCAN's, corrected by a fit to HSE06's own levels at 38 k-points. Near the edges the fit misses a point that is left out of it by about 6 meV, on average.", "The bands have a gap of 4.12 eV, against a gap of 2.88 eV in r²SCAN with spin–orbit coupling.", "Within 0.3 eV of their bottom, the conduction bands have minima at Γ (one valley) and at Γ (one valley, 0.05 eV higher).", "The sums count the calculated bands' states within 1.2 eV of the band edges, with BoltzTraP2's limit on the Fermi function's argument (fd._FD_XMAX) set to 60. For the second set, our script finds the mean squared velocity at each energy in bins of 0.005 meV, on up to eight randomly shifted k-meshes.", "BoltzTraP2 interpolated the bands from 388 k-points that symmetry leaves distinct, and misses further points near the edges by about 2 meV. The crystal's lattice planes lie up to 9.0 Å apart, so each k-point near a band edge was put on a line of 20 across the zone, at right angles to those planes. As a check, the sums were repeated with lines of half as many, and with a Fourier series that is smoother from one line to the next, each time with other random shifts. That changes the given tables of Seebeck coefficients and conductivities by 5% or less, with a coefficient's size taken as at least 86 μV/K and at most 500. Any that it changes by over 5%, or doesn't give, is null, as is an axis's coefficient wherever its conductivity is. So is any mass or power factor that rests on one, or itself changes by over 10%, or whose best doping isn't settled.", "The values without an axis are for grains of all orientations side by side. It can conduct under 5% as well along c as it does at best, so the coefficient there is of little use."]}, "run_times": {"this_property": ["r²SCAN+SOC single point with band energies, 4 runs (18 atoms, 48 k-points): from 14 s (bands at 8 k-points) to 56 s (bands at 88 k-points) on 16 vCPUs (Intel Xeon), summing to 1.8 min.", "Gaussian-process model of a hybrid's correction to the bands, 3 runs: 1 to 2 s each on 4 vCPUs (AMD EPYC), summing to 4 s.", "HSE06+SOC single point with band energies, 3 runs (18 atoms, 32 k-points, light settings): from 3.4 min (bands at 12 k-points) to 4.0 min (bands at 9 k-points) on 16 vCPUs (Intel Xeon), summing to 11 min.", "r²SCAN+SOC single point with band energies, 3 runs (18 atoms, 48 k-points): from 77 s (bands at 97 k-points) to 80 s (bands at 98 k-points) on 16 vCPUs (Intel Xeon), summing to 3.9 min.", "BoltzTraP2, band interpolation and Boltzmann transport, 3 runs (18 atoms, 18 bands): from 23 s (198 irreducible k-points) to 28 s (388 irreducible k-points) on 4 vCPUs (AMD EPYC), summing to 78 s.", "BoltzTraP2, band interpolation and search for valleys (18 atoms, 18 bands, 101 irreducible k-points): 2 s on 4 vCPUs (AMD EPYC).", "Together these used 4.7 vCPU-hours."]}}